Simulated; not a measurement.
{"formula": "Ba3Bi2(PO4)4", "space_group": "C2/c", "property": "Raman spectrum", "method": {"name": "harmonic modes at Γ, from force constants, Born charges and Raman tensors by perturbation theory in r²SCAN, with Placzek's formula for a powder's areas at 532 nm and 300 K, off resonance", "program": "The DFT code, with our own scripts for the modes, their symmetries and their areas", "known_error": "In our tests on 40 insulators, half of 110 measured Raman lines were met within 1.4%, and nine in ten within 7%; the line of largest area was the one that is measured strongest in 8 of 10 crystals (whose spectra we took from memory), and no efficiency was set against a measured one."}, "notes": ["Strongest means of largest area. Widths aren't calculated, and a narrow line may stand taller.", "Only a few kinds of bond are examined in naming a mode's motion, so it may also stretch others.", "The vibrations are calculated without spin–orbit coupling, which can shift them with such heavy atoms.", "The remaining notes are on the crystal's structure and ground state.", "With spin–orbit coupling a gap in r²SCAN is usually too narrow, so it needn't be nearer the real one than the gap without."], "caution": "The crystal's structure or ground state is in some doubt; see the notes after the results.", "values": {"lines_allowed_by_symmetry": 75, "strongest_line_cm-1": 287, "strongest_line_percent_of_area": 27, "strongest_line_efficiency_1e-9_per_cm_per_sr": 140, "total_efficiency_1e-9_per_cm_per_sr": 540, "lines": [{"frequency_cm-1": 38, "symmetry": "Ag", "area_percent_of_strongest": null, "kinetic_energy_and_motion": "Bi 77%"}, {"frequency_cm-1": 44, "symmetry": "Bg", "area_percent_of_strongest": null, "kinetic_energy_and_motion": "Bi 59%, O 18%"}, {"frequency_cm-1": 60, "symmetry": "Ag", "area_percent_of_strongest": 3, "kinetic_energy_and_motion": "Ba 83%"}, {"frequency_cm-1": 65, "symmetry": "Ag", "area_percent_of_strongest": 14, "kinetic_energy_and_motion": "Bi 66%, O 16%"}, {"frequency_cm-1": 66, "symmetry": "Bg", "area_percent_of_strongest": 3, "kinetic_energy_and_motion": "Ba 42%, Bi 36%, O 16%"}, {"frequency_cm-1": 69, "symmetry": "Bg", "area_percent_of_strongest": 3, "kinetic_energy_and_motion": "Ba 54%, Bi 29%"}, {"frequency_cm-1": 77, "symmetry": "Ag", "area_percent_of_strongest": 2, "kinetic_energy_and_motion": "Bi 34%, Ba 34%, O 25%"}, {"frequency_cm-1": 77, "symmetry": "Bg", "area_percent_of_strongest": "<1", "kinetic_energy_and_motion": "Ba 56%, Bi 28%"}, {"frequency_cm-1": 82, "symmetry": "Ag", "area_percent_of_strongest": 1, "kinetic_energy_and_motion": "Ba 68%, O 24%"}, {"frequency_cm-1": 85, "symmetry": "Bg", "area_percent_of_strongest": 2, "kinetic_energy_and_motion": "Ba 48%, Bi 33%, O 17%"}, {"frequency_cm-1": 88, "symmetry": "Ag", "area_percent_of_strongest": 17, "kinetic_energy_and_motion": "Bi 50%, Ba 36%"}, {"frequency_cm-1": 99, "symmetry": "Bg", "area_percent_of_strongest": 2, "kinetic_energy_and_motion": "O 60%, Ba 20%, P 19%; shifts PO₄ groups"}, {"frequency_cm-1": 101, "symmetry": "Ag", "area_percent_of_strongest": 12, "kinetic_energy_and_motion": "Ba 46%, O 40%"}, {"frequency_cm-1": 108, "symmetry": "Ag", "area_percent_of_strongest": 6, "kinetic_energy_and_motion": "Ba 62%, O 23%"}, {"frequency_cm-1": 108, "symmetry": "Bg", "area_percent_of_strongest": "<1", "kinetic_energy_and_motion": "Ba 69%, O 23%"}, {"frequency_cm-1": 111, "symmetry": "Bg", "area_percent_of_strongest": 1, "kinetic_energy_and_motion": "Ba 47%, Bi 24%, O 23%"}, {"frequency_cm-1": 122, "symmetry": "Ag", "area_percent_of_strongest": 7, "kinetic_energy_and_motion": "O 77%, P 18%; shifts PO₄ groups"}, {"frequency_cm-1": 126, "symmetry": "Ag", "area_percent_of_strongest": 4, "kinetic_energy_and_motion": "O 53%, Ba 20%"}, {"frequency_cm-1": 128, "symmetry": "Bg", "area_percent_of_strongest": 3, "kinetic_energy_and_motion": "Ba 53%, O 28%"}, {"frequency_cm-1": 132, "symmetry": "Bg", "area_percent_of_strongest": "<1", "kinetic_energy_and_motion": "O 69%"}, {"frequency_cm-1": 141, "symmetry": "Ag", "area_percent_of_strongest": 2, "kinetic_energy_and_motion": "O 82%"}, {"frequency_cm-1": 145, "symmetry": "Bg", "area_percent_of_strongest": 3, "kinetic_energy_and_motion": "O 50%, Ba 24%"}, {"frequency_cm-1": 153, "symmetry": "Bg", "area_percent_of_strongest": 2, "kinetic_energy_and_motion": "O 65%, Ba 21%; turns PO₄ groups"}, {"frequency_cm-1": 155, "symmetry": "Bg", "area_percent_of_strongest": "<1", "kinetic_energy_and_motion": "O 62%, Ba 16%, P 16%"}, {"frequency_cm-1": 158, "symmetry": "Ag", "area_percent_of_strongest": 1, "kinetic_energy_and_motion": "O 66%, P 16%"}, {"frequency_cm-1": 162, "symmetry": "Ag", "area_percent_of_strongest": 2, "kinetic_energy_and_motion": "O 82%; turns PO₄ groups"}, {"frequency_cm-1": 166, "symmetry": "Bg", "area_percent_of_strongest": 1, "kinetic_energy_and_motion": "O 85%; turns PO₄ groups"}, {"frequency_cm-1": 174, "symmetry": "Bg", "area_percent_of_strongest": "<1", "kinetic_energy_and_motion": "O 78%"}, {"frequency_cm-1": 190, "symmetry": "Ag", "area_percent_of_strongest": 1, "kinetic_energy_and_motion": "O 88%; turns PO₄ groups"}, {"frequency_cm-1": 191, "symmetry": "Bg", "area_percent_of_strongest": 2, "kinetic_energy_and_motion": "O 76%, P 18%"}, {"frequency_cm-1": 207, "symmetry": "Ag", "area_percent_of_strongest": 10, "kinetic_energy_and_motion": "O 77%, P 21%; shifts PO₄ groups"}, {"frequency_cm-1": 210, "symmetry": "Bg", "area_percent_of_strongest": 2, "kinetic_energy_and_motion": "O 74%, Bi 19%; turns PO₄ groups"}, {"frequency_cm-1": 223, "symmetry": "Bg", "area_percent_of_strongest": 8, "kinetic_energy_and_motion": "O 86%; turns PO₄ groups"}, {"frequency_cm-1": 225, "symmetry": "Ag", "area_percent_of_strongest": 8, "kinetic_energy_and_motion": "O 82%; turns PO₄ groups"}, {"frequency_cm-1": 261, "symmetry": "Ag", "area_percent_of_strongest": 2, "kinetic_energy_and_motion": "O 80%, P 17%"}, {"frequency_cm-1": 267, "symmetry": "Bg", "area_percent_of_strongest": 4, "kinetic_energy_and_motion": "O 77%"}, {"frequency_cm-1": 273, "symmetry": "Ag", "area_percent_of_strongest": 5, "kinetic_energy_and_motion": "O 87%; turns PO₄ groups"}, {"frequency_cm-1": 278, "symmetry": "Bg", "area_percent_of_strongest": 2, "kinetic_energy_and_motion": "O 73%, P 18%"}, {"frequency_cm-1": 287, "symmetry": "Ag", "area_percent_of_strongest": 100, "kinetic_energy_and_motion": "O 70%, P 22%"}, {"frequency_cm-1": 383, "symmetry": "Bg", "area_percent_of_strongest": 4, "kinetic_energy_and_motion": "O 99%; bends PO₄ groups"}, {"frequency_cm-1": 385, "symmetry": "Ag", "area_percent_of_strongest": 2, "kinetic_energy_and_motion": "O 99%; bends PO₄ groups"}, {"frequency_cm-1": 396, "symmetry": "Bg", "area_percent_of_strongest": 3, "kinetic_energy_and_motion": "O 98%; bends PO₄ groups"}, {"frequency_cm-1": 401, "symmetry": "Ag", "area_percent_of_strongest": 7, "kinetic_energy_and_motion": "O 97%; bends PO₄ groups"}, {"frequency_cm-1": 428, "symmetry": "Ag", "area_percent_of_strongest": 7, "kinetic_energy_and_motion": "O 95%; bends PO₄ groups"}, {"frequency_cm-1": 439, "symmetry": "Bg", "area_percent_of_strongest": "<1", "kinetic_energy_and_motion": "O 99%; bends PO₄ groups"}, {"frequency_cm-1": 471, "symmetry": "Ag", "area_percent_of_strongest": "<1", "kinetic_energy_and_motion": "O 99%; bends PO₄ groups"}, {"frequency_cm-1": 494, "symmetry": "Bg", "area_percent_of_strongest": "<1", "kinetic_energy_and_motion": "O 95%; bends PO₄ groups"}, {"frequency_cm-1": 528, "symmetry": "Ag", "area_percent_of_strongest": "<1", "kinetic_energy_and_motion": "O 73%, P 27%; bends PO₄ groups"}, {"frequency_cm-1": 533, "symmetry": "Bg", "area_percent_of_strongest": "<1", "kinetic_energy_and_motion": "O 74%, P 25%; bends PO₄ groups"}, {"frequency_cm-1": 536, "symmetry": "Bg", "area_percent_of_strongest": "<1", "kinetic_energy_and_motion": "O 75%, P 25%; bends PO₄ groups"}, {"frequency_cm-1": 545, "symmetry": "Ag", "area_percent_of_strongest": 2, "kinetic_energy_and_motion": "O 76%, P 24%; bends PO₄ groups"}, {"frequency_cm-1": 554, "symmetry": "Ag", "area_percent_of_strongest": "<1", "kinetic_energy_and_motion": "O 76%, P 24%; bends PO₄ groups"}, {"frequency_cm-1": 554, "symmetry": "Bg", "area_percent_of_strongest": "<1", "kinetic_energy_and_motion": "O 78%, P 21%; bends PO₄ groups"}, {"frequency_cm-1": 557, "symmetry": "Ag", "area_percent_of_strongest": 2, "kinetic_energy_and_motion": "O 77%, P 23%; bends PO₄ groups"}, {"frequency_cm-1": 568, "symmetry": "Bg", "area_percent_of_strongest": "<1", "kinetic_energy_and_motion": "O 75%, P 25%; bends PO₄ groups"}, {"frequency_cm-1": 584, "symmetry": "Ag", "area_percent_of_strongest": 3, "kinetic_energy_and_motion": "O 78%, P 22%; bends PO₄ groups"}, {"frequency_cm-1": 593, "symmetry": "Bg", "area_percent_of_strongest": "<1", "kinetic_energy_and_motion": "O 72%, P 28%; bends PO₄ groups"}, {"frequency_cm-1": 613, "symmetry": "Bg", "area_percent_of_strongest": "<1", "kinetic_energy_and_motion": "O 86%; bends PO₄ groups"}, {"frequency_cm-1": 629, "symmetry": "Ag", "area_percent_of_strongest": 30, "kinetic_energy_and_motion": "O 89%; bends PO₄ groups"}, {"frequency_cm-1": 880, "symmetry": "Ag", "area_percent_of_strongest": 5, "kinetic_energy_and_motion": "O 60%, P 40%; stretches P–O antisymmetrically"}, {"frequency_cm-1": 897, "symmetry": "Bg", "area_percent_of_strongest": 1, "kinetic_energy_and_motion": "O 75%, P 25%; stretches P–O"}, {"frequency_cm-1": 905, "symmetry": "Bg", "area_percent_of_strongest": "<1", "kinetic_energy_and_motion": "O 85%, P 15%; stretches P–O"}, {"frequency_cm-1": 906, "symmetry": "Ag", "area_percent_of_strongest": 2, "kinetic_energy_and_motion": "O 69%, P 30%; stretches P–O"}, {"frequency_cm-1": 913, "symmetry": "Bg", "area_percent_of_strongest": 4, "kinetic_energy_and_motion": "O 79%, P 21%; stretches P–O"}, {"frequency_cm-1": 918, "symmetry": "Ag", "area_percent_of_strongest": 6, "kinetic_energy_and_motion": "O 90%; stretches P–O"}, {"frequency_cm-1": 933, "symmetry": "Ag", "area_percent_of_strongest": 8, "kinetic_energy_and_motion": "O 84%, P 16%; stretches P–O"}, {"frequency_cm-1": 966, "symmetry": "Bg", "area_percent_of_strongest": "<1", "kinetic_energy_and_motion": "O 68%, P 32%; stretches P–O antisymmetrically"}, {"frequency_cm-1": 1004, "symmetry": "Ag", "area_percent_of_strongest": 13, "kinetic_energy_and_motion": "O 62%, P 38%; stretches P–O antisymmetrically"}, {"frequency_cm-1": 1007, "symmetry": "Bg", "area_percent_of_strongest": 1, "kinetic_energy_and_motion": "O 59%, P 41%; stretches P–O antisymmetrically"}, {"frequency_cm-1": 1037, "symmetry": "Bg", "area_percent_of_strongest": 2, "kinetic_energy_and_motion": "O 65%, P 35%; stretches P–O antisymmetrically"}, {"frequency_cm-1": 1055, "symmetry": "Ag", "area_percent_of_strongest": 6, "kinetic_energy_and_motion": "O 63%, P 37%; stretches P–O antisymmetrically"}, {"frequency_cm-1": 1116, "symmetry": "Bg", "area_percent_of_strongest": 2, "kinetic_energy_and_motion": "O 55%, P 45%; stretches P–O antisymmetrically"}, {"frequency_cm-1": 1138, "symmetry": "Ag", "area_percent_of_strongest": 6, "kinetic_energy_and_motion": "O 56%, P 44%; stretches P–O antisymmetrically"}, {"frequency_cm-1": 1143, "symmetry": "Bg", "area_percent_of_strongest": 3, "kinetic_energy_and_motion": "O 57%, P 43%; stretches P–O antisymmetrically"}, {"frequency_cm-1": 1166, "symmetry": "Ag", "area_percent_of_strongest": 9, "kinetic_energy_and_motion": "O 56%, P 44%; stretches P–O antisymmetrically"}], "optical_modes_by_where_symmetry_allows_them": {"Raman": "37Ag + 38Bg", "infrared": "36Au + 36Bu"}, "mean_electronic_permittivity": 3.24}, "structure": {"cell": {"a": 20.474, "b": 8.804, "c": 8.739, "beta": 109.99}, "sites": [["Ba", "4e", 0, 0.0548, 0.25], ["Ba", "8f", 0.2166, 0.0622, 0.7744], ["Bi", "8f", 0.0812, 0.4418, 0.6843], ["P", "8f", 0.1112, 0.2127, 0.9876], ["P", "8f", 0.1447, 0.3061, 0.4508], ["O", "8f", 0.0651, 0.319, 0.4031], ["O", "8f", 0.0737, 0.0889, 0.0467], ["O", "8f", 0.0795, 0.3736, -0.0034], ["O", "8f", 0.0949, 0.1934, 0.7987], ["O", "8f", 0.1695, 0.4263, 0.3517], ["O", "8f", 0.1733, 0.358, 0.6347], ["O", "8f", 0.1708, 0.1485, 0.4386], ["O", "8f", 0.1896, 0.2079, 0.0731]], "relaxed_in": "r²SCAN", "starting_structure": "a measured one from the Crystallography Open Database"}, "ground_state": {"method": "r²SCAN", "program": "dft", "energy_above_hull_meV_per_atom": 0, "magnetic_order": "none"}, "notes_on_the_results": {"notes": ["Its lines under 50 cm⁻¹ aren't counted among the strongest, in the shares or in the efficiencies. They lie close to the laser's own line, and their areas go nearly as the inverse square of an unsure frequency. As calculated, and in percent of the strongest line above 50 cm⁻¹, those areas are 10 at 38 and 4 at 44 cm⁻¹.", "In the vibration at 287 cm⁻¹, with the largest move of an atom taken as 0.1 Å, the first-order changes of length include 0.00 to +0.02 Å for P–O (1.50 to 1.58 Å long, and changing most at 1.57), −0.03 to +0.08 Å for Bi–O (2.20 to 2.60 Å long, and changing most at 2.20) and −0.10 to +0.06 Å for Ba–O (2.70 to 3.21 Å long, and changing most at 2.88).", "For the three strongest lines above 50 cm⁻¹, the sites with at least 15% of the kinetic energy are: O6 (18%) and P2 (16%) in the Ag line at 287 cm⁻¹; O6 (35%) and O5 (24%) in the Ag line at 629 cm⁻¹; Bi (50%) and Ba2 (35%) in the Ag line at 88 cm⁻¹. An element's sites are numbered in the structure's order.", "A separate calculation of its harmonic spectrum, by frozen waves, found no imaginary mode at its own wavevectors.", "The remaining notes are on the crystal's structure and ground state.", "The ground state's band edges weren't searched for again with spin–orbit coupling, so its gap with that may be too wide.", "Without spin–orbit coupling, a wide gap in r²SCAN of an oxide of Bi is typically within about 10% of the measured edge of absorption."]}, "run_times": {"this_property": ["r²SCAN DFPT Γ-point phonons, permittivity and Born charges with their ground state (50 atoms, 16 k-points, further k-points of its own for the field's response): 2.1 min on 16 vCPUs (AMD EPYC).", "r²SCAN DFPT Raman tensors and χ⁽²⁾ with their ground state (50 atoms, 2×2×2 k-mesh, further k-points of its own for the field's response): 77 s on 16 vCPUs (AMD EPYC).", "Together these used 55 vCPU-minutes."]}}